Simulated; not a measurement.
{"title": "Co-reactant's ligand exchange, on hydroxylated α-Al₂O₃(0001), with 15.3 bridging OH per nm²: first WCl₅ binds at O–H and loses Cl as HCl; and in this step H₂O replaces the grafted group's Cl with OH, releasing HCl", "sort": "co-reactant's ligand exchange", "process": "Steps of this sort occur in a co-reactant's half-cycle of atomic layer deposition. These molecules and this surface are one of many combinations that were calculated for comparison, and need not be a working process.", "equation": "O–WCl₄* + H₂O → O–WCl₃(OH)* + HCl", "notation": "A star marks what is bound to the surface. The atoms before a grafted atom count the surface's hydrogens that its ligands have taken, and it may be bonded to more.", "surface": "hydroxylated α-Al₂O₃(0001), with 15.3 bridging OH per nm², carrying the product of O–H* + WCl₅ → O–WCl₄* + HCl. Its W atom is bonded to one O of the face's own", "molecules": ["WCl₅, tungsten pentachloride", "H₂O, water", "HCl, hydrogen chloride"], "series": [{"series": "on several surfaces: first WCl₅ binds at X–H and loses Cl as HCl; and in this step H₂O replaces the grafted group's Cl with OH, releasing HCl", "what_changes": "the surface", "here": "hydroxylated α-Al₂O₃(0001), with 15.3 bridging OH per nm²"}, {"series": "on hydroxylated α-Al₂O₃(0001), with 15.3 bridging OH per nm²: first MCl₅ binds at O–H and loses Cl as HCl; and in this step H₂O replaces the grafted group's Cl with OH, releasing HCl", "what_changes": "the central atom M", "here": "W"}], "method": {"slab": "The slab was cut from the bulk crystal, with 4 Al–O₃–Al layers, of which the lowest is held. Each outer Al was replaced by three H. Its back is bare and relaxed. The cell has r²SCAN+rVV10's own lattice constants. For this record DFT relaxed all but the 35 held atoms of the slab's 158 (Al₄₉WH₂₀O₈₄Cl₄), in a periodic cell of 12.58 by 12.58 Å at 120° (1.37 nm²) that is 25 Å high.", "dft": "Plane-wave PAW DFT in our DFT code, with a cutoff of 540 eV (around which the plane waves fade out), the Γ point alone, Gaussian smearing of 0.01 eV and a dipole correction. Each gas is one molecule in a box, at the same cutoff. Structures were converged on r²SCAN+rVV10's own forces, to 0.03 eV/Å unless a doubt says otherwise, by our optimiser, in which a learned potential only chooses the next point. Each energy is then a single point with a search for lower electronic states, magnetic ones included. The values in HSE06-D3(BJ), rev-vdW-DF2, RPBE and ωB97M-V are such single points on r²SCAN+rVV10's structures, and not those methods' own minima or saddles. RPBE has no dispersion term, so can put a state that dispersion binds, as it does a large adsorbed molecule, far too high.", "search": "Paths were searched with the potential PET-MAD (PET-MAD-S 1.6, learned from r²SCAN without spin), with D3(BJ) added. From 12 choices of reacting atoms it relaxed 201 poses with the bonds half made, tried to climb from 38 of them to saddles, and drove the bonds from 20 other starts, and found 44 paths, repeats included. The choices were of these sorts: at the grafted W, with the molecule's hydrogen going straight to the Cl; at the grafted W, with the molecule's proton passed on by an OH bonded to two Al. A second learned potential made 160 further searches for saddles and relaxed 200 poses of the adsorbed gas. 8 of the lowest paths were then tried in DFT. The record gives one that runs downhill from the gas if there is one, and otherwise the lowest, preferring those without side reactions. Each saddle has a negative curvature in DFT, and was followed down on both sides. A lower path, or another reaction altogether, may exist. Any barrier between the gas and the path's start wasn't searched for in DFT.", "zero_point_terms": "They are harmonic, from the vibrations of 9 atoms at and around the reacting bonds, with all the others held. Each is for r²SCAN+rVV10's own states, and needn't suit a method whose value is between others.", "warnings": "The optimiser's points go through the program's interface for dynamics, which can warn of a trajectory's energy whenever the search jumps to an unrelated structure. A real change of electronic state at a given structure shows against its single point, and is then listed as a doubt."}, "known_errors": ["This sort of step missed our check against measurements. Against 4 measured apparent activation energies, of silanes with silica's OH and of water with Al–CH₃, with zero-point terms added, r²SCAN+rVV10 was off by 0.27 eV on average (31% of their mean size), and too low in 2. On the same structures the error was 0.26 eV (30%) in HSE06-D3(BJ), 0.28 eV (33%) in rev-vdW-DF2, 0.48 eV (56%) in RPBE. Of 5 differences over 0.3 eV between those cases, r²SCAN+rVV10 had the right sign in 3, and was off by 0.45 eV (55%) on average. One reference was measured in supercritical CO₂, and one is our slope through two measured rates. No barrier of a metal precursor, or on a nitride, was checked. As a rough test of energies, one molecule's ligand exchanges in r²SCAN+rVV10 released this share of a whole cycle's measured heat, which includes the film's condensation: 72% for Al₂O₃.", "In 97 random steps of this kind, searched with one potential, a second search with twice the tries found a path more than 0.1 eV lower, or one with no barrier, in 16, where barriers averaged 0.9 eV. Three slower ones hadn't ended, and neither search can find a mechanism that wasn't among its routes.", "On our structures, mostly of non-metals, VASP's single points repeated 133 of r²SCAN+rVV10's barriers to 0.008 eV on average (1% of their mean size), and 159 reaction energies to 0.012 eV (1%). A finer k-mesh moved such values by under 0.01 eV on average (under 1%), and by 0.17 eV at most.", "Energies are electronic ones, extrapolated to no smearing, with no zero-point, thermal or entropy terms and no spin–orbit coupling. They hold for this slab and coverage, and the slab's size wasn't varied for this case."], "reacting_bonds": {"site_and_mechanism": "at the grafted W, with the molecule's hydrogen going straight to the Cl", "bonds_to_form": ["H160–Cl156", "W154–O159"], "bonds_to_break": ["O159–H160"], "bonds_free_to_break_or_stay": ["W154–Cl156"]}, "outcome": "One saddle was found on the path. The path's largest rise is from the path's start to the products apart.", "values": [{"quantity": "barrier", "definition": "The energy of the saddle less that of the path's start.", "eV": {"r²SCAN+rVV10": 0.87, "HSE06-D3(BJ)": 0.87, "rev-vdW-DF2": 0.78, "RPBE": 0.68, "ωB97M-V": 1.01}, "agreement": "The slab's 4 methods with dispersion span 0.23 eV, or 26% of r²SCAN+rVV10's value.", "zero_point_term_to_add_eV": {"r²SCAN+rVV10": -0.05}}, {"quantity": "saddle's energy from the gas", "definition": "The energy of the saddle less that of the reactants apart. It's negative where the saddle lies below the gas's level.", "eV": {"r²SCAN+rVV10": 0.15, "HSE06-D3(BJ)": 0.28, "rev-vdW-DF2": 0.18, "RPBE": 0.43, "ωB97M-V": 0.3}, "agreement": "The slab's 4 methods with dispersion agree on the sign, and span 0.15 eV, or 100% of r²SCAN+rVV10's value. RPBE, without dispersion, has the same sign as r²SCAN+rVV10.", "zero_point_term_to_add_eV": {"r²SCAN+rVV10": 0.06}}, {"quantity": "reverse barrier", "definition": "The energy of the saddle less that of the path's end.", "eV": {"r²SCAN+rVV10": 0.49, "HSE06-D3(BJ)": 0.53, "rev-vdW-DF2": 0.47, "RPBE": 0.4, "ωB97M-V": 0.54}, "agreement": "The slab's 4 methods with dispersion span 0.07 eV, or 14% of r²SCAN+rVV10's value.", "zero_point_term_to_add_eV": {"r²SCAN+rVV10": 0.06}}, {"quantity": "largest rise", "definition": "Each method's own largest rise from one state to a later one, between the reactants and the products, among the states that it calculated. In r²SCAN+rVV10 it's from the path's start to the products apart.", "eV": {"r²SCAN+rVV10": 0.93, "HSE06-D3(BJ)": 0.91, "rev-vdW-DF2": 0.83, "RPBE": 0.68, "ωB97M-V": 1.01}, "agreement": "The slab's 4 methods with dispersion span 0.18 eV, or 19% of r²SCAN+rVV10's value.", "zero_point_term_to_add_eV": {"r²SCAN+rVV10": -0.16}}, {"quantity": "adsorption energy", "definition": "The energy of the path's start less that of the reactants apart. It's negative where the gas binds, before it reacts. Only places near the reacting sites were searched.", "eV": {"r²SCAN+rVV10": -0.72, "HSE06-D3(BJ)": -0.59, "rev-vdW-DF2": -0.6, "RPBE": -0.25, "ωB97M-V": -0.71}, "agreement": "The slab's 4 methods with dispersion agree on the sign, and span 0.13 eV, or 18% of r²SCAN+rVV10's value. RPBE, without dispersion, has the same sign as r²SCAN+rVV10.", "zero_point_term_to_add_eV": {"r²SCAN+rVV10": 0.11}}, {"quantity": "reaction energy", "definition": "The energy of the products apart less that of the reactants apart. It's negative where the step releases energy. The surface after was relaxed from this path's end, and may not be in its lowest form.", "eV": {"r²SCAN+rVV10": 0.21, "HSE06-D3(BJ)": 0.31, "rev-vdW-DF2": 0.23, "RPBE": 0.21, "ωB97M-V": 0.23}, "agreement": "The slab's 4 methods with dispersion agree on the sign, and span 0.10 eV, or 48% of r²SCAN+rVV10's value. RPBE, without dispersion, has the same sign as r²SCAN+rVV10.", "zero_point_term_to_add_eV": {"r²SCAN+rVV10": -0.05}}, {"quantity": "reaction energy to the lowest product found", "definition": "The same equation's energy, to the lowest product of a separate search over sites and conformers, which a learned potential proposed and DFT relaxed. No path to that product was calculated. This case's series take this value. Its route or site, before it relaxed: with the W set on two O of the face's, in a search over the places beside its anchor. In it O121 is bonded to H160, Al107, Al100 and W154; W154 is bonded to O114, O159, O121, O128, Cl156, Cl155 and Cl157; O159 is bonded to H161 and W154; H160 is bonded to O121. It's the lower of the two in r²SCAN+rVV10, but in RPBE the product of the plain reaction energy lies lower.", "eV": {"r²SCAN+rVV10": 0.03, "HSE06-D3(BJ)": 0.23, "rev-vdW-DF2": 0.08, "RPBE": 0.64, "ωB97M-V": 0.07}, "agreement": "The slab's 4 methods with dispersion agree on the sign, and span 0.20 eV."}, {"quantity": "reaction energy before anything leaves", "definition": "The energy of the path's end less that of the reactants apart.", "eV": {"r²SCAN+rVV10": -0.34, "HSE06-D3(BJ)": -0.25, "rev-vdW-DF2": -0.29, "RPBE": 0.03, "ωB97M-V": -0.24}, "agreement": "The slab's 4 methods with dispersion agree on the sign, and span 0.10 eV, or 29% of r²SCAN+rVV10's value.", "zero_point_term_to_add_eV": {"r²SCAN+rVV10": 0.0}}, {"quantity": "desorption energy of what leaves", "definition": "The energy of the products apart less that of the path's end. It includes the surface's relaxation afterwards, and no barrier to it was searched for.", "eV": {"r²SCAN+rVV10": 0.55, "HSE06-D3(BJ)": 0.56, "rev-vdW-DF2": 0.52, "RPBE": 0.19, "ωB97M-V": 0.46}, "agreement": "The slab's 4 methods with dispersion agree on the sign, and span 0.10 eV, or 18% of r²SCAN+rVV10's value. RPBE, without dispersion, has the same sign as r²SCAN+rVV10.", "zero_point_term_to_add_eV": {"r²SCAN+rVV10": -0.05}}], "rate_constants": {"about": "log₁₀ of rates in s⁻¹ over one saddle at one site, by harmonic transition-state theory. Each takes its method's energies, and r²SCAN+rVV10's quantum vibrations of the atoms that the zero-point terms cover, with those under 50 cm⁻¹ raised to that. The spread is that of the methods with dispersion. It isn't the whole error, since tunnelling, other paths, anharmonic motion and the other atoms' entropy are left out. None is given where a barrier is too low for the theory, or from a molecule that the method binds by under 3kT. They haven't been checked against measurements, and aren't rates of growth or etching.", "tables": [{"of": "From the gas over the saddle. It's for a free site and an ideal gas at 1 Torr, and holds while adsorbed molecules mostly desorb again. None is given where they would mostly fill the site.", "rates": [{"celsius": 100, "log10_per_second": {"r²SCAN+rVV10": -0.6, "HSE06-D3(BJ)": -2.4, "rev-vdW-DF2": -1.0, "RPBE": -4.4, "ωB97M-V": -2.6}, "spread_in_decades": 2.0}, {"celsius": 200, "log10_per_second": {"r²SCAN+rVV10": -0.1, "HSE06-D3(BJ)": -1.5, "rev-vdW-DF2": -0.4, "RPBE": -3.1, "ωB97M-V": -1.7}, "spread_in_decades": 1.6}, {"celsius": 300, "log10_per_second": {"r²SCAN+rVV10": 0.2, "HSE06-D3(BJ)": -1.0, "rev-vdW-DF2": 0.0, "RPBE": -2.2, "ωB97M-V": -1.1}, "spread_in_decades": 1.3}, {"celsius": 400, "log10_per_second": {"r²SCAN+rVV10": 0.5, "HSE06-D3(BJ)": -0.5, "rev-vdW-DF2": 0.3, "RPBE": -1.6, "ωB97M-V": -0.6}, "spread_in_decades": 1.1}]}, {"of": "From the path's start over the saddle. The molecule can desorb instead, so this doesn't rank gases by how readily they react.", "rates": [{"celsius": 100, "log10_per_second": {"r²SCAN+rVV10": 1.2, "HSE06-D3(BJ)": 1.2, "rev-vdW-DF2": 2.5, "RPBE": 3.8, "ωB97M-V": -0.6}, "spread_in_decades": 3.1}, {"celsius": 200, "log10_per_second": {"r²SCAN+rVV10": 3.6, "HSE06-D3(BJ)": 3.5, "rev-vdW-DF2": 4.5, "RPBE": 5.6, "ωB97M-V": 2.1}, "spread_in_decades": 2.4}, {"celsius": 300, "log10_per_second": {"r²SCAN+rVV10": 5.1, "HSE06-D3(BJ)": 5.0, "rev-vdW-DF2": 5.8, "RPBE": null, "ωB97M-V": 3.8}, "spread_in_decades": 2.0}, {"celsius": 400, "log10_per_second": {"r²SCAN+rVV10": 6.1, "HSE06-D3(BJ)": 6.1, "rev-vdW-DF2": 6.8, "RPBE": null, "ωB97M-V": 5.1}, "spread_in_decades": 1.7}]}, {"of": "Backwards from the path's end over the saddle. The molecule can desorb instead, so this doesn't rank gases by how readily they react.", "rates": [{"celsius": 100, "log10_per_second": {"r²SCAN+rVV10": 4.8, "HSE06-D3(BJ)": 4.2, "rev-vdW-DF2": 5.1, "RPBE": 6.0, "ωB97M-V": 4.2}, "spread_in_decades": 0.9}, {"celsius": 200, "log10_per_second": {"r²SCAN+rVV10": 6.4, "HSE06-D3(BJ)": 5.9, "rev-vdW-DF2": 6.6, "RPBE": 7.3, "ωB97M-V": 5.9}, "spread_in_decades": 0.7}, {"celsius": 300, "log10_per_second": {"r²SCAN+rVV10": 7.4, "HSE06-D3(BJ)": 7.0, "rev-vdW-DF2": 7.5, "RPBE": null, "ωB97M-V": 7.0}, "spread_in_decades": 0.5}, {"celsius": 400, "log10_per_second": {"r²SCAN+rVV10": 8.1, "HSE06-D3(BJ)": 7.8, "rev-vdW-DF2": 8.2, "RPBE": null, "ωB97M-V": 7.7}, "spread_in_decades": 0.5}]}]}, "states": {"about": "All of these are r²SCAN+rVV10's, unless a key names another method. An atom's number is its place in the cell, and a bonded neighbour is any atom within about 1.3 times the sum of the covalent radii, which at a saddle can be a mere contact. Energies count from the surface before the step, with any arriving gas far away. An imaginary wavenumber is from DFT's curvature along a direction that the optimiser's model gave, so its size is a lower limit. Stiff vibrations are the harmonic ones above 1300 cm⁻¹, of the atoms around the reacting bonds alone. Atoms' moments are Hirshfeld's. A slab's gap and edges are those of the whole thin slab at its k-points, surface states and underside included, so they aren't the material's own. Where a molecule has no bound empty level, its LUMO is a state of its box. The dipole is the whole cell's, and is positive where its positive end is on top.", "in_order": [{"state": "the surface before the step", "is": "a minimum", "lengths_Å": {"W154–Cl156": 2.31}, "bonded_neighbours_Å": {"W154": "O114 1.73, Cl156 2.31, Cl158 2.33, Cl155 2.34, Cl157 2.34", "Cl156": "W154 2.31"}, "bader_charges_e": {"W154": 2.39, "Cl156": -0.54}, "moments_muB": {"cell": 1.0, "W154": 0.77}, "gap_eV": {"r²SCAN+rVV10": 1.73, "HSE06-D3(BJ)": 2.76}, "band_edges_from_the_vacuum_eV": {"r²SCAN+rVV10": {"highest_filled": -5.6, "lowest_empty": -3.87}, "HSE06-D3(BJ)": {"highest_filled": -6.33, "lowest_empty": -3.57}}, "dipole_e_Å": -0.23}, {"state": "the arriving gas", "is": "a molecule of H₂O", "lengths_Å": {"O159–H160": 0.96}, "stiff_vibrations_per_cm": [1642, 3811, 3913], "bonded_neighbours_Å": {"O159": "H160 0.96, H161 0.96", "H160": "O159 0.96"}, "bader_charges_e": {"O159": -1.13, "H160": 0.57}, "homo_lumo_gap_eV": {"r²SCAN+rVV10": 7.22, "HSE06-D3(BJ)": 7.97}}, {"state": "the path's start", "is": "a minimum", "energy_eV": -0.72, "lengths_Å": {"H160–Cl156": 2.96, "W154–O159": 2.36, "O159–H160": 0.97, "W154–Cl156": 2.37}, "stiff_vibrations_per_cm": [1603, 3730, 3827], "bonded_neighbours_Å": {"W154": "O114 1.73, O159 2.36, Cl158 2.34, Cl155 2.35, Cl157 2.37, Cl156 2.37", "Cl156": "W154 2.37", "O159": "H161 0.97, H160 0.97, W154 2.36", "H160": "O159 0.97"}, "bader_charges_e": {"W154": 2.44, "Cl156": -0.6, "O159": -1.18, "H160": 0.61, "sum over the atoms from the gas": 0.05}, "moments_muB": {"cell": 1.0, "W154": 0.78}, "gap_eV": {"r²SCAN+rVV10": 1.73, "HSE06-D3(BJ)": 2.76}, "dipole_e_Å": 0.27}, {"state": "the saddle", "is": "a saddle", "energy_eV": 0.15, "lengths_Å": {"H160–Cl156": 1.77, "W154–O159": 2.12, "O159–H160": 1.05, "W154–Cl156": 3.41}, "angles_deg": {"O159–H160–Cl156": 155, "W154–Cl156–H160": 47, "H160–O159–W154": 101, "Cl156–W154–O159": 54}, "imaginary_wavenumber_per_cm": 103, "stiff_vibrations_per_cm": [1559, 2290, 3703], "bonded_neighbours_Å": {"W154": "O114 1.71, O159 2.12, Cl158 2.27, Cl155 2.30, Cl157 2.38", "Cl156": "none", "O159": "H161 0.97, H160 1.05, W154 2.12", "H160": "O159 1.05"}, "bader_charges_e": {"W154": 2.43, "Cl156": -0.73, "O159": -1.2, "H160": 0.62}, "moments_muB": {"cell": 1.0, "W154": 0.78}, "gap_eV": {"r²SCAN+rVV10": 1.75, "HSE06-D3(BJ)": 2.79}, "dipole_e_Å": 0.0}, {"state": "the path's end", "is": "a minimum", "energy_eV": -0.34, "lengths_Å": {"H160–Cl156": 1.35, "W154–O159": 1.95, "O159–H160": 1.55, "W154–Cl156": 4.48}, "stiff_vibrations_per_cm": [2004, 3731], "bonded_neighbours_Å": {"W154": "O114 1.73, O159 1.95, Cl155 2.32, Cl158 2.32, Cl157 2.36", "Cl156": "H160 1.35", "O159": "H161 0.97, W154 1.95", "H160": "Cl156 1.35"}, "bader_charges_e": {"W154": 2.49, "Cl156": -0.49, "O159": -1.14, "H160": 0.44}, "moments_muB": {"cell": 1.0, "W154": 0.78}, "gap_eV": {"r²SCAN+rVV10": 1.8, "HSE06-D3(BJ)": 2.86}, "dipole_e_Å": -0.15}, {"state": "the surface after the step", "is": "a minimum", "lengths_Å": {"W154–O159": 1.91}, "stiff_vibrations_per_cm": [3731], "bonded_neighbours_Å": {"W154": "O114 1.75, O159 1.91, Cl155 2.33, Cl158 2.33, Cl157 2.36", "O159": "H161 0.97, W154 1.91"}, "bader_charges_e": {"W154": 2.49, "O159": -1.11}, "moments_muB": {"cell": 1.0, "W154": 0.78}, "gap_eV": {"r²SCAN+rVV10": 1.83, "HSE06-D3(BJ)": 2.9}, "band_edges_from_the_vacuum_eV": {"r²SCAN+rVV10": {"highest_filled": -5.34, "lowest_empty": -3.51}, "HSE06-D3(BJ)": {"highest_filled": -6.09, "lowest_empty": -3.19}}, "dipole_e_Å": -0.11}, {"state": "the leaving gas", "is": "a molecule of HCl", "lengths_Å": {"H160–Cl156": 1.28}, "stiff_vibrations_per_cm": [2972], "bonded_neighbours_Å": {"Cl156": "H160 1.28", "H160": "Cl156 1.28"}, "bader_charges_e": {"Cl156": -0.29, "H160": 0.29}, "homo_lumo_gap_eV": {"r²SCAN+rVV10": 7.77, "HSE06-D3(BJ)": 8.29}}]}, "structures": {"about": "Positions in Å of the reacting groups and the atoms that hold them, with the vacuum along +z. The slab is periodic in its plane, so two bonded atoms may be printed a cell apart. The minima and saddles are r²SCAN+rVV10's.", "the path's start": "O114 1.77 6.95 13.36; W154 1.84 6.92 15.09; Cl155 3.71 5.56 15.52; Cl156 3.29 8.76 15.45; Cl157 0.03 8.34 15.65; Cl158 0.48 5.07 15.56; O159 1.95 6.97 17.45; H160 2.88 6.86 17.68; H161 1.69 7.86 17.73", "the saddle": "O114 1.72 6.96 13.50; W154 1.56 6.80 15.20; Cl155 3.10 5.16 15.67; Cl156 4.49 8.55 15.38; Cl157 0.06 8.59 15.67; Cl158 -0.14 5.34 15.56; O159 2.41 7.64 16.95; H160 3.34 7.96 16.60; H161 1.93 8.46 17.18", "the path's end": "O114 1.69 6.89 13.18; W154 1.73 6.89 14.92; Cl155 3.76 5.92 15.47; Cl156 5.36 9.37 15.76; Cl157 -0.21 8.05 15.59; Cl158 0.70 4.96 15.68; O159 2.61 8.47 15.65; H160 4.09 8.90 15.74; H161 2.00 9.20 15.81"}, "run_times": ["search for the lowest product with the learned potential PET-MAD and D3(BJ), 2 runs (160 to 161 atoms): 441 to 530 s each on 16 vCPUs (AMD EPYC).", "first guesses at the step's saddles with the learned potential PET-MAD and D3(BJ), 2 runs (160 to 161 atoms): 344 to 575 s each on 16 vCPUs (AMD EPYC, Intel Xeon).", "relaxations with a learned potential, and not DFT, 3 runs (158 to 161 atoms): 39 to 44 s each on one shared H100.", "checks of the proposed structures with the learned potential PET-MAD and D3(BJ), 3 runs (160 to 161 atoms): 32 to 261 s each on 8 vCPUs (AMD EPYC, Intel Xeon).", "r²SCAN+rVV10 relaxation in our DFT code, with the learned potential PET-MAD choosing the steps, 16 runs (154 to 161 atoms): 35 to 228 s each on 16 vCPUs (AMD EPYC, Intel Xeon).", "r²SCAN+rVV10 single point in our DFT code, with a search for lower electronic states, 19 runs (154 to 161 atoms): 46 to 320 s each on 16 vCPUs (AMD EPYC, Intel Xeon, Intel Xeon 6975P-C).", "r²SCAN+rVV10 relaxation of a molecule in our DFT code, with the learned potential PET-MAD choosing the steps, 3 runs (2 to 6 atoms): 12 to 123 s each on 8 vCPUs (AMD EPYC).", "r²SCAN+rVV10 single point of a molecule in our DFT code, with a search for lower electronic states, 3 runs (2 to 6 atoms): 15 to 49 s each on 8 vCPUs (AMD EPYC, AMD EPYC 9755).", "relaxations with the learned potential PET-MAD and D3(BJ), 2 runs (158 to 159 atoms): 122 to 209 s each on 16 vCPUs (Intel Xeon).", "search for the step's paths with the learned potential PET-MAD and D3(BJ) (161 atoms): 9,649 s on 16 vCPUs (AMD EPYC).", "searches for saddles and their ends with a learned potential, and not DFT, 3 runs (161 atoms): 37 to 483 s each on one shared H100.", "turning groups about their bonds, with no energies: 4 s on 4 vCPUs (Intel Xeon).", "r²SCAN+rVV10 search for saddles and their ends in our DFT code, with the learned potential PET-MAD choosing the steps (161 atoms): 10,456 s on 16 vCPUs (AMD EPYC).", "rev-vdW-DF2 single point in our DFT code, with a search for lower electronic states, 2 runs (158 to 159 atoms): 65 to 91 s each on 16 vCPUs (AMD EPYC, Intel Xeon).", "RPBE single point in our DFT code, with a search for lower electronic states, 2 runs (158 to 159 atoms): 38 to 109 s each on 16 vCPUs (AMD EPYC, Intel Xeon).", "HSE06-D3(BJ) single point in our DFT code, with a search for lower electronic states, 2 runs (158 to 159 atoms): 15 to 16 s each on one H100.", "ωB97M-V single point in our DFT code, with a search for lower electronic states, 2 runs (158 to 159 atoms): 33 s each on one H100.", "rev-vdW-DF2 single point of a molecule in our DFT code, with a search for lower electronic states, 2 runs (2 to 3 atoms): 11 to 13 s each on 8 vCPUs (AMD EPYC, AMD EPYC 9755).", "RPBE single point of a molecule in our DFT code, with a search for lower electronic states, 2 runs (2 to 3 atoms): 6 s each on 8 vCPUs (AMD EPYC, AMD EPYC 9755).", "HSE06-D3(BJ) single point of a molecule in our DFT code, with a search for lower electronic states, 2 runs (2 to 3 atoms): 12 s each on 8 vCPUs (AMD EPYC, AMD EPYC 9755).", "ωB97M-V single point of a molecule in our DFT code, with a search for lower electronic states, 2 runs (2 to 3 atoms): 34 to 46 s each on 8 vCPUs (AMD EPYC, AMD EPYC 9755).", "rev-vdW-DF2 single points on 4 structures in our DFT code, with a search for lower electronic states (161 atoms): 394 s on 16 vCPUs (Intel Xeon).", "RPBE single points on 4 structures in our DFT code, with a search for lower electronic states (161 atoms): 374 s on 16 vCPUs (Intel Xeon).", "HSE06-D3(BJ) single points on 4 structures in our DFT code, with a search for lower electronic states (161 atoms): 66 s on one H100.", "ωB97M-V single points on 4 structures in our DFT code, with a search for lower electronic states (161 atoms): 130 s on one H100.", "r²SCAN+rVV10 force constants by finite differences in our DFT code, 5 runs (158 to 161 atoms): 531 to 1,481 s each on 16 vCPUs (AMD EPYC, Intel Xeon).", "r²SCAN+rVV10 force constants by finite differences in our DFT code, 2 runs (2 to 3 atoms): 35 to 47 s each on 8 vCPUs (AMD EPYC, AMD EPYC 9755)."]}